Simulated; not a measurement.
{"formula": "Rb3Ce3NpS8", "space_group": "R-3m", "property": "magnetic ordering temperature, exchange couplings and magnons", "method": {"name": "r²SCAN linear response, with a classical Monte Carlo", "program": "The DFT code and UppASD 6.0.2", "known_error": "Our tests had too few crystals with such spins to give its error."}, "notes": ["These values belong to the calculated collinear order, which may well not be the real one, and another order would have others.", "Because of the f moments of Ce and Np, none of the figures below is given as a value.", "The spins are turned slightly, with all the electrons free to relax, and the energy is mapped on E = −Σ J e·e over pairs of unit vectors, so a positive J favours parallel spins.", "The response is on a k-mesh of 64 points, with 162 empty bands and a smearing of 0.05 eV.", "The Curie–Weiss temperature is much rougher than an ordering temperature, and can have the wrong sign where couplings compete.", "The remaining notes are on the crystal's structure and ground state.", "r²SCAN leaves the 4f electron of trivalent Ce at the Fermi level, which can make an insulator a metal. A partly filled 4f shell has several states in r²SCAN, and a calculation can end in one that is up to 0.1 eV per atom above the lowest.", "A partly filled 5f shell has several states in r²SCAN, and a calculation can end in one that is up to 0.1 eV per atom above the lowest, with another gap and another ranking of the magnetic orders.", "The ground state's moments on neptunium are the spins alone, without the orbital moments that spin–orbit coupling brings. The real moments on neptunium, and their order, may be quite different, or they may vanish.", "r²SCAN puts the filled 5f levels of neptunium too high and the empty ones too low, so the real gap may be much wider than r²SCAN's.", "The ground state's two gaps alone don't show whether spin–orbit coupling has inverted the bands.", "r²SCAN+rVV10 can choose the wrong magnetic order, or give one to a crystal that really has none."], "caution": "Some of these results are doubtful; see the notes after them.", "structure": {"cell": {"a": 8.361, "c": 23.046}, "sites": [["Rb", "9d", 0.5, 0, 0.5], ["Ce", "9e", 0.5, 0, 0], ["Np", "3a", 0, 0, 0], ["S", "6c", 0, 0, 0.2674], ["S", "18h", 0.1593, 0.8407, 0.0632]], "relaxed_in": "r²SCAN+rVV10", "starting_structure": "a calculated one from the Alexandria database"}, "values": {"curie_temperature_K": null}, "ground_state": {"method": "r²SCAN+rVV10", "program": "dft", "energy_above_hull_meV_per_atom": 18, "magnetic_order": "ferromagnetic", "kind_of_order_is_decided_in_this_method": false}, "notes_on_the_results": {"notes": ["In this calculation it is an insulator, with a gap of 0.16 eV. That is judged on a k-mesh, between whose points so narrow a gap may close. Its spins are Ce 0.97 and Np 3.08 μB, with what they induce around them. Spin–orbit coupling is left out, and the functional describes the f moments of Ce and Np badly, so what follows may be far from the truth.", "The chief couplings in meV, each with the first atom's number of such neighbours: Ce–Ce +0.09 (4 at 4.18 Å); Ce–Np +1.84 (2 at 4.18 Å), +0.27 (2 at 7.24 Å), +0.01 (2 at 8.05 Å); Np–Np +0.21 (6 at 8.36 Å).", "All of one atom's couplings add up to: Ce +4.65, Np +13.9 meV. The model fades them out between 7 and 14 Å, and each sum is of the faded ones, though the chief couplings are given whole.", "In the model this order is stable against every small turn, so no spiral, canting or other order lies lower.", "In a classical Monte Carlo (UppASD) it orders at 17 K, against 32 K in mean field. In one direction its order has next to no stiffness, since its layers or chains are hardly coupled or since couplings cancel, and a lone layer or chain of such spins never quite orders. So the Monte Carlo's figure is only an estimate: the temperature at which the order spreads across the finite sample that was simulated, or across one of its layers. Whether and where the real crystal orders would depend on its anisotropy and on quantum fluctuations, which are left out. The Curie–Weiss temperature is +28 K for these classical spins.", "Magnons, by UppASD's linear spin-wave theory without anisotropy: their band is 17 meV wide, and the stiffness D of ħω = Dq² is 16 meV Å², the geometric mean of three principal values that run from 1.3 to 55. That is an exchange stiffness A of 0.08 pJ/m.", "In our tests this response put near neighbours' couplings up to about 4 meV too far in favour of the order that it started from. With couplings as weak as these, that can decide whether the order is stable, and raise its temperature and its magnons' energies and speeds.", "With the same couplings, quantum spins that all had one S would have mean-field and Curie–Weiss temperatures (S + 1)/S times as large as these classical ones. But the model's moments differ in size, and if the real spins do too, no such factor holds."]}, "run_times": {"this_property": ["r²SCAN single point (15 atoms, 36 k-points, spin-polarised, light settings): 2.0 min on 4 vCPUs (Intel Xeon).", "r²SCAN single point with exchange couplings, with its SCF unconverged (15 atoms, 4×4×4 k-mesh, spin-polarised): 4.0 min on 32 vCPUs (Intel Xeon).", "r²SCAN single point with exchange couplings (15 atoms, 4×4×4 k-mesh, spin-polarised): 7.7 min on 32 vCPUs (Intel Xeon).", "UppASD, classical Heisenberg Monte Carlo temperature scan with the model's ground state and spin waves (4 spins and 180 couplings per cell, supercells of some thousands of spins): 75 s on 16 vCPUs (Intel Xeon).", "Together these used 6.7 vCPU-hours."]}}